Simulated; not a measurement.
{"series": "A metal's adatom takes a ligand from the terrace and desorbs (the metal and its face: Al on Al(111); the element that it takes: F; its other ligands, which are O atoms: 0; the atoms of that element on the cell's terrace: 1)", "what_changes": "the atoms of that element that it already has", "about": "These values are gathered from the members' own records, and the series may have further members that aren't given here. A pair of members is compared in the methods that have both. The methods disagree on it if two put it in opposite orders, each by more than any stated margin, and it's otherwise too close to tell if one is within that margin. Signs are counted likewise. A percentage is null where the mean size is within the margin. Agreement between methods doesn't show that they're right.", "quantities": [{"quantity": "the barrier to the ligand's uptake, from the lowest earlier minimum, in eV", "methods_and_checks": ["Plane-wave PAW DFT on slabs in the DFT code, with no zero-point terms. A learned potential proposed the structures, r²SCAN+rVV10 converged them, and any other method is a single point on those. This sort of step hasn't been checked against measurements. In a related check of 14 measured bonds of H, O, Cl and I atoms to metals, r²SCAN+rVV10 overbound by a mean 12% (28% in the four with a halogen), where RPBE erred by 5%. RPBE has no dispersion term, so can put a state that dispersion binds, as it does a large adsorbed molecule, far too high. The methods' agreement is therefore also counted without it. Each member's path starts from just one arrangement. So a difference of several tenths of an eV, or as much as a barrier itself, may only reflect the side from which the ligand comes, or a missed path."], "members": [{"member": "0", "note": "The barrier counts from before a move of 1.7 Å to the path's start, whose own saddle wasn't located. Its path ends 0.36 eV above the lowest adsorbed product found. ", "r²SCAN+rVV10": 0.05, "rev-vdW-DF2": 0.01, "RPBE": 0.03}, {"member": "1", "note": "Its own record lists a doubt. Its saddle is very loose, or another motion's. It counts from a form of the surface 0.14 eV below the prepared one. The barrier's saddle is that of the approach across the terrace, with the new bond's atoms still 3.6 Å apart. The barrier counts from before a move of 2.8 Å to the path's start, whose own saddle wasn't located. ", "r²SCAN+rVV10": 0.06, "rev-vdW-DF2": 0.04, "RPBE": 0.06}, {"member": "2", "note": "A path with no barrier was found."}], "agreement": {"margin": 0.03, "all methods but RPBE": {"on_each_member's_sign": {"agree": 1, "disagree": 0, "too_close_to_tell": 1}, "on_each_pair's_order": {"agree": 0, "disagree": 0, "too_close_to_tell": 1}}, "all methods": {"on_each_member's_sign": {"agree": 1, "disagree": 0, "too_close_to_tell": 1}, "on_each_pair's_order": {"agree": 0, "disagree": 0, "too_close_to_tell": 1}}, "rev-vdW-DF2 against r²SCAN+rVV10": {"on_each_member's_sign": {"agree": 1, "disagree": 0, "too_close_to_tell": 1}, "on_each_pair's_order": {"agree": 0, "disagree": 0, "too_close_to_tell": 1}, "mean_difference": -0.03, "mean_absolute_difference_as_percent_of_the_mean_size": 54.5, "mean_absolute_difference_in_changes_between_members_as_percent_of_their_mean_size": null}, "RPBE against r²SCAN+rVV10": {"on_each_member's_sign": {"agree": 1, "disagree": 0, "too_close_to_tell": 1}, "on_each_pair's_order": {"agree": 0, "disagree": 0, "too_close_to_tell": 1}, "mean_difference": -0.01, "mean_absolute_difference_as_percent_of_the_mean_size": 18.2, "mean_absolute_difference_in_changes_between_members_as_percent_of_their_mean_size": null}}}, {"quantity": "the reaction energy of the ligand's uptake, to the lowest adsorbed product found, in eV", "methods_and_checks": ["Plane-wave PAW DFT on slabs in the DFT code, with no zero-point terms. A learned potential proposed the structures, r²SCAN+rVV10 converged them, and any other method is a single point on those. This sort of step hasn't been checked against measurements. In a related check of 14 measured bonds of H, O, Cl and I atoms to metals, r²SCAN+rVV10 overbound by a mean 12% (28% in the four with a halogen), where RPBE erred by 5%. RPBE has no dispersion term, so can put a state that dispersion binds, as it does a large adsorbed molecule, far too high. The methods' agreement is therefore also counted without it."], "members": [{"member": "0", "r²SCAN+rVV10": -0.57, "rev-vdW-DF2": -0.44, "RPBE": -0.6}, {"member": "1", "note": "Its own record lists a doubt. It counts from a form of the surface 0.14 eV below the prepared one.", "r²SCAN+rVV10": -0.57, "rev-vdW-DF2": -0.49, "RPBE": -0.41}, {"member": "2", "r²SCAN+rVV10": -0.83, "rev-vdW-DF2": -0.72, "RPBE": -0.67}], "agreement": {"margin": 0.03, "all methods but RPBE": {"on_each_member's_sign": {"agree": 3, "disagree": 0}, "on_each_pair's_order": {"agree": 2, "disagree": 0, "too_close_to_tell": 1}}, "all methods": {"on_each_member's_sign": {"agree": 3, "disagree": 0}, "on_each_pair's_order": {"agree": 2, "disagree": 1}}, "rev-vdW-DF2 against r²SCAN+rVV10": {"on_each_member's_sign": {"agree": 3, "disagree": 0}, "on_each_pair's_order": {"agree": 2, "disagree": 0, "too_close_to_tell": 1}, "mean_difference": 0.107, "mean_absolute_difference_as_percent_of_the_mean_size": 16.2, "mean_absolute_difference_in_changes_between_members_as_percent_of_their_mean_size": 19.2}, "RPBE against r²SCAN+rVV10": {"on_each_member's_sign": {"agree": 3, "disagree": 0}, "on_each_pair's_order": {"agree": 2, "disagree": 0, "too_close_to_tell": 1}, "mean_difference": 0.0967, "mean_absolute_difference_as_percent_of_the_mean_size": 17.8, "mean_absolute_difference_in_changes_between_members_as_percent_of_their_mean_size": 73.1}}}, {"quantity": "the desorption energy of the lowest adsorbed product found, in eV", "methods_and_checks": ["Plane-wave PAW DFT on slabs in the DFT code, with no zero-point terms. A learned potential proposed the structures, r²SCAN+rVV10 converged them, and any other method is a single point on those. This sort of step hasn't been checked against measurements. In a related check of 14 measured bonds of H, O, Cl and I atoms to metals, r²SCAN+rVV10 overbound by a mean 12% (28% in the four with a halogen), where RPBE erred by 5%. RPBE has no dispersion term, so can put a state that dispersion binds, as it does a large adsorbed molecule, far too high. The methods' agreement is therefore also counted without it."], "members": [{"member": "0", "r²SCAN+rVV10": 1.57, "rev-vdW-DF2": 1.2, "RPBE": 1.03}, {"member": "1", "note": "Its own record lists a doubt.", "r²SCAN+rVV10": 2.28, "rev-vdW-DF2": 2.12, "RPBE": 1.7}, {"member": "2", "r²SCAN+rVV10": 1.58, "rev-vdW-DF2": 1.4, "RPBE": 0.78}], "agreement": {"margin": 0.03, "all methods but RPBE": {"on_each_member's_sign": {"agree": 3, "disagree": 0}, "on_each_pair's_order": {"agree": 2, "disagree": 0, "too_close_to_tell": 1}}, "all methods": {"on_each_member's_sign": {"agree": 3, "disagree": 0}, "on_each_pair's_order": {"agree": 2, "disagree": 1}}, "rev-vdW-DF2 against r²SCAN+rVV10": {"on_each_member's_sign": {"agree": 3, "disagree": 0}, "on_each_pair's_order": {"agree": 2, "disagree": 0, "too_close_to_tell": 1}, "mean_difference": -0.237, "mean_absolute_difference_as_percent_of_the_mean_size": 13.1, "mean_absolute_difference_in_changes_between_members_as_percent_of_their_mean_size": 29.6}, "RPBE against r²SCAN+rVV10": {"on_each_member's_sign": {"agree": 3, "disagree": 0}, "on_each_pair's_order": {"agree": 2, "disagree": 0, "too_close_to_tell": 1}, "mean_difference": -0.64, "mean_absolute_difference_as_percent_of_the_mean_size": 35.4, "mean_absolute_difference_in_changes_between_members_as_percent_of_their_mean_size": 36.6}}}, {"quantity": "the reaction energy, to the product in the gas, in eV", "methods_and_checks": ["Plane-wave PAW DFT on slabs in the DFT code, with no zero-point terms. A learned potential proposed the structures, r²SCAN+rVV10 converged them, and any other method is a single point on those. This sort of step hasn't been checked against measurements. In a related check of 14 measured bonds of H, O, Cl and I atoms to metals, r²SCAN+rVV10 overbound by a mean 12% (28% in the four with a halogen), where RPBE erred by 5%. RPBE has no dispersion term, so can put a state that dispersion binds, as it does a large adsorbed molecule, far too high. The methods' agreement is therefore also counted without it."], "members": [{"member": "0", "r²SCAN+rVV10": 1.0, "rev-vdW-DF2": 0.77, "RPBE": 0.43}, {"member": "1", "note": "Its own record lists a doubt. It counts from a form of the surface 0.14 eV below the prepared one.", "r²SCAN+rVV10": 1.71, "rev-vdW-DF2": 1.63, "RPBE": 1.29}, {"member": "2", "r²SCAN+rVV10": 0.76, "rev-vdW-DF2": 0.68, "RPBE": 0.11}], "agreement": {"margin": 0.03, "all methods but RPBE": {"on_each_member's_sign": {"agree": 3, "disagree": 0}, "on_each_pair's_order": {"agree": 3, "disagree": 0}}, "all methods": {"on_each_member's_sign": {"agree": 3, "disagree": 0}, "on_each_pair's_order": {"agree": 3, "disagree": 0}}, "rev-vdW-DF2 against r²SCAN+rVV10": {"on_each_member's_sign": {"agree": 3, "disagree": 0}, "on_each_pair's_order": {"agree": 3, "disagree": 0}, "mean_difference": -0.13, "mean_absolute_difference_as_percent_of_the_mean_size": 11.2, "mean_absolute_difference_in_changes_between_members_as_percent_of_their_mean_size": 15.8}, "RPBE against r²SCAN+rVV10": {"on_each_member's_sign": {"agree": 3, "disagree": 0}, "on_each_pair's_order": {"agree": 3, "disagree": 0}, "mean_difference": -0.547, "mean_absolute_difference_as_percent_of_the_mean_size": 47.3, "mean_absolute_difference_in_changes_between_members_as_percent_of_their_mean_size": 24.2}}}]}